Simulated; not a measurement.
{"formula": "Zr3NbFe8", "space_group": "R3m", "property": "electric field gradients and quadrupole couplings", "method": {"name": "r²SCAN", "program": "dft", "known_error": "In our tests on 74 crystals, none a known magnet or with a U, 83 quadrupole couplings lay typically 10% from the measured ones, but small ones can be far off, and in four salts with nearly degenerate d orbitals Fe's Mössbauer splittings were mostly 1.6 to 3 times too large."}, "notes": ["The gradients are for atoms at rest. Vzz is the tensor's principal value of largest size. A coupling is the size of eQVzz/h, for the isotope's tabulated quadrupole moment Q (Stone, IAEA, INDC(NDS)-0833, 2021). A site's number counts its element's sites in the structure's order.", "The gradients are those of the magnetic state, whose order, uneven filling of the orbitals or slight distortion can give a site a gradient or an asymmetry that the structure's symmetry forbids. Where it makes a site's atoms differ, the largest is given. An NQR line leaves out the hyperfine field of that order, which would split it.", "The remaining notes are on the crystal's structure and ground state.", "r²SCAN puts the magnetic metals Cr, Fe and Co too low in energy beside many of their compounds, so one that has been made can seem unstable, most of all where that element is among its competing phases.", "r²SCAN can give a metal moments that are too large, or that the real one lacks, and can choose the wrong order."], "structure": {"cell": {"a": 4.984, "c": 24.422}, "sites": [["Zr", "3a", 0, 0, 0], ["Zr", "3a", 0, 0, 0.1259], ["Zr", "3a", 0, 0, 0.5022], ["Nb", "3a", 0, 0, 0.6263], ["Fe", "3a", 0, 0, 0.3134], ["Fe", "3a", 0, 0, 0.8136], ["Fe", "9b", 0.1669, 0.8331, 0.3961], ["Fe", "9b", 0.1666, 0.8334, 0.8977]], "relaxed_in": "r²SCAN", "starting_structure": "a calculated one from the Alexandria database"}, "values": {"sites": {"Zr1": {"Vzz_1e21_V_per_m2": 0.79, "asymmetry": 0.0, "isotope": "91Zr", "quadrupole_coupling_size_MHz": 3.36, "highest_NQR_line_MHz": 1.01}, "Zr2": {"Vzz_1e21_V_per_m2": 0.3, "asymmetry": 0.0, "isotope": "91Zr", "quadrupole_coupling_size_MHz": 1.29, "highest_NQR_line_MHz": 0.386}, "Zr3": {"Vzz_1e21_V_per_m2": -0.68, "asymmetry": 0.0, "isotope": "91Zr", "quadrupole_coupling_size_MHz": 2.88, "highest_NQR_line_MHz": 0.865}, "Nb": {"Vzz_1e21_V_per_m2": -0.48, "asymmetry": 0.0, "Vzz_axis": "along c (towards a neighbouring Zr)", "isotope": "93Nb", "quadrupole_coupling_size_MHz": 3.72, "highest_NQR_line_MHz": 0.62}, "Fe1": {"Vzz_1e21_V_per_m2": -5.31, "asymmetry": 0.0}, "Fe2": {"Vzz_1e21_V_per_m2": -4.65, "asymmetry": 0.0}, "Fe3": {"Vzz_1e21_V_per_m2": -5.17, "asymmetry": 0.04}, "Fe4": {"Vzz_1e21_V_per_m2": -4.86, "asymmetry": 0.03}}}, "ground_state": {"method": "r²SCAN", "program": "dft", "energy_above_hull_meV_per_atom": 15, "magnetic_order": "ferrimagnetic"}, "notes_on_the_results": {"notes": ["By Löwdin's projections, Nb's d orbitals hold 4.37 electrons, and dxy + dx²−y² − (dxz + dyz)/2 − dz² is −0.02, with z along the axis of Vzz. These counts move charge from anions to cations, so they compare only between sites with like neighbours, and to about 0.03 electron. A positive imbalance makes Vzz more positive, but uneven p orbitals, which aren't counted, often outweigh it.", "At Zr1, Zr2, Zr3, Fe1, Fe2, Fe3 and Fe4, a coarser mesh of k-points may change the gradient by up to a quarter, or by 0.04 × 10²¹ V/m² where it is small."]}, "run_times": {"this_property": ["r²SCAN single point with electric field gradients, 2 runs (12 atoms, spin-polarised): 41 s (500 k-points) and 1.8 min (1,323 k-points) on 16 vCPUs (AMD EPYC).", "r²SCAN single point (12 atoms, 500 k-points, spin-polarised): 52 s on 16 vCPUs (AMD EPYC).", "Together these used 53 vCPU-minutes."]}}